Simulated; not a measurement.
{"formula": "CaAgIn6", "space_group": "Cmmm", "property": "plasma frequency and Fermi velocity", "method": {"name": "r²SCAN", "program": "The DFT code and BoltzTraP2 26.3.1", "known_error": "In our tests on 28 metals, its plasma frequencies missed the measured ones by 13% in the median and were mostly too high, most of all in the magnets Fe and FeSn, at 1.7 and 2.6 times the measured."}, "notes": ["BoltzTraP2 interpolated the bands from 3248 irreducible k-points. The sums over the Fermi surface are at 300 K, without spin–orbit coupling. The plasma frequency is Drude's, unscreened. All electrons are taken to have one mean free path λ, which isn't calculated. Correlations that make electrons heavier are left out."], "values": {"plasma_frequency_eV": 6.15, "rms_fermi_velocity_1e5_m_per_s": 9.76, "resistivity_times_mean_free_path_1e-16_ohm_m2": 13.5, "lowest_plasma_frequency_eV": 6.02, "highest_plasma_frequency_eV": 6.25, "resistivity_times_mean_free_path_along_best_axis_1e-16_ohm_m2": 12.8, "resistivity_times_mean_free_path_along_worst_axis_1e-16_ohm_m2": 14.7}, "structure": {"cell": {"a": 7.605, "b": 10.848, "c": 4.888}, "sites": [["Ca", "2a", 0, 0, 0], ["Ag", "2b", 0.5, 0, 0], ["In", "4e", 0.25, 0.25, 0], ["In", "4h", 0.3001, 0, 0.5], ["In", "4j", 0, 0.212, 0.5]], "relaxed_in": "r²SCAN", "starting_structure": "a calculated one from the Alexandria database"}, "ground_state": {"method": "r²SCAN", "program": "dft", "energy_above_hull_meV_per_atom": 82, "magnetic_order": "none"}, "notes_on_the_results": {"notes": ["The plasma frequency is 6.25 eV along c, 6.18 along a and 6.02 along b, with a root mean square of 6.15. On their own k-mesh, these sums have 0.38 states per eV and atom at the Fermi level.", "The resistivity times λ is 12.8 × 10⁻¹⁶ Ω m² along c, 13.1 along a and 14.7 along b, with a harmonic mean of 13.5."]}, "run_times": {"this_property": ["r²SCAN single point with band energies (8 atoms, 200 k-points, bands at 75 k-points): 34 s on 4 vCPUs (Intel Xeon).", "r²SCAN single point with band energies, 9 runs (8 atoms, 200 k-points): from 5 s (bands at 186 k-points) to 61 s (bands at 1,624 k-points) on 16 vCPUs, summing to 3.5 min.", "BoltzTraP2, band interpolation and Boltzmann transport, 4 runs (8 atoms): from 9 s (5 bands, 75 irreducible k-points) to 17 s (7 bands, 1,215 irreducible k-points) on 4 vCPUs (Intel Xeon), summing to 55 s.", "BoltzTraP2, band interpolation and Boltzmann transport (8 atoms, 6 bands, 3,248 irreducible k-points): 42 s on 32 vCPUs (Intel Xeon).", "Together these used 85 vCPU-minutes."]}}